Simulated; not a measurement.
{"formula": "YWN3", "space_group": "Ama2", "property": "refractive index and optical absorption", "method": {"name": "r²SCAN by independent particles, moved to HSE06's gap, without excitons, local fields, phonons or spin–orbit coupling", "program": "our DFT code", "known_error": "In our tests on 54 crystals with direct gaps over 1.2 eV, it missed the refractive index measured below the gap by 3% on average, while Abbe numbers were about a quarter too high, and absorption near the edge was often only half the measured."}, "notes": ["If p, d or f levels of W form a band edge, spin–orbit coupling mixes them, which can brighten a weak or forbidden transition, though not one that parity forbids, and can shrink the spread between polarisations.", "The onsets share the error of HSE06's gap. In our tests on 150 semiconductors to which it gave 1 to 4 eV, HSE06 missed the measured gap by 0.3 eV on average, and was up to about 1 eV too narrow in ionic ones.", "Coordinates of k are in the reciprocal axes of the conventional cell.", "The remaining notes are on the crystal's structure and ground state.", "The gap in r²SCAN is typically 20 to 30% too narrow, by our tests."], "caution": "The crystal's structure or ground state is in some doubt; see the notes after the results.", "structure": {"cell": {"a": 3.746, "b": 14.556, "c": 5.427}, "sites": [["Y", "4b", 0.25, 0.1704, 0], ["W", "4b", 0.25, 0.4117, 0.0486], ["N", "4b", 0.25, 0.0553, 0.6384], ["N", "4b", 0.25, 0.3033, 0.2284], ["N", "4b", 0.25, 0.3827, 0.7273]], "relaxed_in": "r²SCAN", "starting_structure": "a calculated one from the Materials Project"}, "values": {"refractive_index_at_long_wavelengths": 2.57, "electronic_permittivity": 6.63, "refractive_index_at_589_nm": 2.74, "refractive_index_at_589_nm_by_polarisation": {"along a": 2.77, "along b": 2.68, "along c": 2.76}, "birefringence_at_long_wavelengths": 0.082, "birefringence_at_589_nm": 0.096, "abbe_number": null, "onset_of_direct_absorption_at_1_per_μm_eV": 2.81, "onset_above_band_gap_eV": 0.31, "onset_of_direct_absorption_at_10_per_μm_eV": 3.46, "direct_absorption_at_589_nm_per_μm": 0, "efficiency_of_an_ideal_solar_cell_0.5_μm_thick_by_direct_absorption_percent": 6.1}, "ground_state": {"method": "r²SCAN", "program": "our DFT code", "energy_above_hull_meV_per_atom": 35, "magnetic_order": "none"}, "repeats": [{"of": "an absorption spectrum", "report": ["Where the record gives no value, any figure that this repeat has for it isn't a value either.", "Optical spectrum by independent particles, in VASP with r²SCAN, on the structure that r²SCAN relaxed in our DFT code, without excitons, local fields, phonons or spin–orbit coupling. It takes from our DFT code what the highest bands add to ε₁. VASP's own direct gap at our DFT code's k-point is 2.02 eV, against 2.02 in our DFT code. VASP's spectrum is moved to the first run's gaps in HSE06, which weren't repeated here.", "It gives: Kane energy of the transition across the least direct gap, 0.52 eV; photon energy at which absorption reaches 1 per μm, 2.85 eV; height of the onset of absorption above the band gap, 0.35 eV; absorption coefficient at 589 nm, 0.00 per μm; spread of the onset of absorption between polarisations, 0.47 eV; refractive index at 589 nm, 2.73; birefringence at 589 nm, 0.091; electronic permittivity by independent particles, 6.62; long-wave birefringence by independent particles, 0.082; limiting solar efficiency of a film 500 nm thick, 5.6%."]}], "notes_on_the_results": {"notes": ["Every transition is moved up by 0.70 eV, which makes the least direct gap 2.73 eV, as in HSE06. The band gap in HSE06 is 2.50 eV, and without phonons nothing is absorbed between the two.", "The transition across r²SCAN's least direct gap, at the zone-boundary point k = (0, 1, 0), is weak: its Kane energy 2|p|²/m is 0.52 eV, as a mean over polarisations (1.6 along a, 0.00 along b and 0.00 along c). The first transition at that point whose mean Kane energy is 1 eV or more lies 1.07 eV higher.", "Some polarisation reaches 1 per μm at 2.74 eV, and at 3.26 eV all of them do, a spread of 0.52 eV. By axis, it is first reached at 2.74 eV along a, 3.26 eV along b and 3.16 eV along c.", "Up to 10 eV, the mean ε₂, smoothed, has 5 peaks, of which the lowest in energy and the most prominent are 4.9 at 3.9 eV, 8.6 at 4.9 eV, 8.4 at 6.0 eV and 8.2 at 6.9 eV.", "The mean index rises by 0.1546 from 656 to 486 nm, for an Abbe number of 11.2, which doesn't count, since the crystal absorbs at or near those wavelengths.", "Sunlight (AM1.5G) offers 6.3 mA/cm² above the band gap of 2.50 eV, of which a film 500 nm thick on a mirror, with no reflection at its front, absorbs 3.1 by direct transitions. With only the radiative loss of a perfect absorber with that gap, a film's efficiency would be 6.1%.", "The remaining notes are on the crystal's structure and ground state.", "The crystal lies 35 meV per atom above another structure of this formula, one from our own calculations in space group Pnma."]}, "run_times": {"this_property": ["Our DFT code, HSE06 single point with band energies (10 atoms, 90 k-points, bands at 5 k-points): 24 s on 16 vCPUs (AMD EPYC).", "Our DFT code, r²SCAN single point with independent-particle optics, 2 runs (10 atoms, 120 k-points): 17 s (1 k-point for the optics, 36 empty bands) and 3.7 min (52 empty bands) on 4 vCPUs (AMD EPYC).", "Together these used 22 vCPU-minutes."]}}